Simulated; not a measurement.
{"formula": "BaPbMnS3", "space_group": "Cmcm", "property": "refractive index and optical absorption", "method": {"name": "r²SCAN+rVV10 by independent particles, moved to HSE06's gap, without excitons, local fields, phonons or spin–orbit coupling", "program": "dft", "known_error": "We have no test on magnets, and in our tests on 54 other crystals with direct gaps over 1.2 eV, it missed the refractive index measured below the gap by 3% on average."}, "notes": ["In a magnet one shift for all transitions is crude, and those within an ion's own shell, which colour many such crystals, are missing. If p, d or f levels of Pb form a band edge, spin–orbit coupling mixes them, which can brighten a weak or forbidden transition, though not one that parity forbids, and can shrink the spread between polarisations.", "Spin–orbit coupling, which is left out, narrows the band gap by an estimated 0.22 eV, and may move the onsets by as much.", "The onsets share the error of HSE06's gap. In our tests on 44 magnetic insulators of 3d metals, HSE06 missed the measured gap, mostly an edge of absorption, by 0.7 eV on average, and was usually too wide.", "The remaining notes are on the crystal's structure and ground state.", "Without spin–orbit coupling, the gap in r²SCAN+rVV10 of a compound of Pb, Bi or Po can be far wider than the real one, as it is in PbTe and Bi₂Te₃.", "With spin–orbit coupling a gap in r²SCAN+rVV10 is usually too narrow, so it needn't be nearer the real one than the gap without.", "r²SCAN+rVV10 can choose the wrong magnetic order, or give one to a crystal that really has none."], "values": {"refractive_index_at_long_wavelengths": 2.54, "electronic_permittivity": 6.44, "refractive_index_at_589_nm": 2.75, "refractive_index_at_589_nm_by_polarisation": {"along a": 2.75, "along b": 2.63, "along c": 2.87}, "birefringence_at_long_wavelengths": 0.135, "birefringence_at_589_nm": 0.247, "abbe_number": null, "onset_of_direct_absorption_at_1_per_μm_eV": 2.43, "onset_above_band_gap_eV": 0.09, "onset_of_direct_absorption_at_10_per_μm_eV": 3.26, "direct_absorption_at_589_nm_per_μm": 0, "efficiency_of_an_ideal_solar_cell_0.5_μm_thick_by_direct_absorption_percent": 12.6}, "structure": {"cell": {"a": 4.156, "b": 13.693, "c": 11.129}, "sites": [["Ba", "4c", 0, 0.254, 0.25], ["Pb", "4a", 0, 0, 0], ["Mn", "4c", 0, 0.5329, 0.25], ["S", "4c", 0, 0.9341, 0.25], ["S", "8f", 0, 0.3601, 0.5818]], "relaxed_in": "r²SCAN+rVV10", "starting_structure": "a calculated one from the Open Quantum Materials Database"}, "ground_state": {"method": "r²SCAN+rVV10", "program": "dft", "energy_above_hull_meV_per_atom": 76, "magnetic_order": "antiferromagnetic"}, "notes_on_the_results": {"notes": ["Every transition is moved up by 0.52 eV, which makes the least direct gap 2.43 eV, as in HSE06. The band gap in HSE06 is 2.34 eV, and without phonons nothing is absorbed between the two.", "The transition across r²SCAN+rVV10's least direct gap is weak: its Kane energy 2|p|²/m is 0.87 eV, as a mean over polarisations (0.00 along a, 0.00 along b and 2.6 along c). The first transition at that point whose mean Kane energy is 1 eV or more lies 1.37 eV higher.", "Some polarisation reaches 1 per μm at 2.43 eV, and at 3.01 eV all of them do, a spread of 0.58 eV. By axis, it is first reached at 2.96 eV along a, 2.94 eV along b and 2.43 eV along c.", "Up to 9 eV, the mean ε₂, smoothed by 0.1 eV, has a peak of 12 at 5.5 eV.", "The mean index rises by 0.1807 from 656 to 486 nm, for an Abbe number of 9.7, which doesn't count, since the crystal absorbs at or near those wavelengths.", "Sunlight (AM1.5G) offers 8.4 mA/cm² above the band gap of 2.34 eV, of which a film 500 nm thick on a mirror, with no reflection at its front, absorbs 6.7 by direct transitions. With only the radiative loss of a perfect absorber with that gap, a film's efficiency would be 12.6%."]}, "run_times": {"this_property": ["HSE06 single point with band energies (24 atoms, 12 k-points, bands at 7 k-points, spin-polarised): 83 s on 32 vCPUs (Intel Xeon).", "r²SCAN+rVV10 single point with independent-particle optics (24 atoms, 72 k-points, 36-point k-mesh for the optics, 268 bands, k·p interpolation between the k-points, spin-polarised): 70 s on 16 vCPUs (AMD EPYC).", "r²SCAN+rVV10 single point with independent-particle optics (24 atoms, 72 k-points, 1 k-point for the optics, 83 empty bands, spin-polarised): 84 s on 16 vCPUs (Intel Xeon).", "Together these used 85 vCPU-minutes."]}}